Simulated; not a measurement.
{"formula": "ZnCrSF5", "space_group": "P1", "property": "orbital make-up of the electronic states", "method": {"name": "r²SCAN+U (U = 1 eV on Cr), with Löwdin's projections of the states", "program": "our DFT code", "known_error": "In our tests on eleven compounds of Cr to Ni, VASP's U, which acts on other orbitals than our DFT code's, gave the d states 1 to 9 points more of the valence edge, in one made the lowest empty state another band's, and moved the d states' centre up by up to 0.4 eV and the anion's p down by up to 0.6 in the five where those were compared, while another choice of orbitals often changes a share by 10 to 60% of itself."}, "notes": ["Our DFT code projects the states on free atoms' orbitals, made orthogonal by Löwdin's method, and our own script averages over energy, so counts and shares are approximate.", "A shell's centre is the mean energy of the middle 80% of its filled states, over all its element's atoms, and its marks are the means around their 10% and 90% points. Its count includes its share of the bonds, so a formally empty shell has one too.", "What a shell has below the lowest energy that is counted, as in the 2s bands of N, O and F, is left out, so its count can be short.", "In our tests against measurement (in arXiv:1505.05245 and arXiv:2007.11150), r²SCAN put the d states of Zn and Cd 1.6 to 3.2 eV too high.", "Energies are from the valence-band top, and states are counted down to −12 eV, or −17 for Zn 3d. A shell may have gaps between its marks, so its centre is a mean and needn't be a level. Weight in a distant band can pull a mark far out, and the centre too.", "The U lowers the filled states of the shell that it acts on and raises the empty ones, so these figures depend on its size.", "The shares of the highest filled and the lowest empty state are means over any states that are degenerate with them. Those within 0.3 eV can differ, since a flatter band nearby can outweigh that state.", "The rest of the states lies in shells that aren't named, such as most elements' outer s, or in no orbital, as between the atoms. Most metals' empty p shells aren't projected on, so their neighbours' counts and shares take in part of that weight.", "The remaining notes are on the crystal's structure and ground state.", "In our tests on five chlorides and bromides, the gap in r²SCAN with a U was up to 1.5 eV too narrow. We have tested no fluoride, whose gap may be several eV too narrow.", "r²SCAN+U can choose the wrong magnetic order, or give one to a crystal that really has none."], "caution": "The crystal's structure or ground state is in some doubt; see the notes after the results.", "values": {"filled_shells": {"Zn 3d": {"electrons_per_atom": 9.9, "centre_eV": -5.22, "lower_mark_eV": -6.4, "upper_mark_eV": -3.2}, "Cr 3d": {"electrons_per_atom": 3.8, "centre_eV": -2.74, "lower_mark_eV": -6.2, "upper_mark_eV": -0.9}, "S 3p": {"electrons_per_atom": 3.9, "centre_eV": -3.07, "lower_mark_eV": -6.7, "upper_mark_eV": -0.1}, "F 2p": {"electrons_per_atom": 5.6, "centre_eV": -4.43, "lower_mark_eV": -6.4, "upper_mark_eV": -2.7}}, "shares_within_0.3_eV_of_the_valence_band_top_percent": {"S 3p": 77, "F 2p": 9, "Zn 3d": 3, "Cr 3d": 2, "the rest": 9}, "shares_within_0.3_eV_of_the_conduction_band_bottom_percent": {"S 3p": 76, "F 2p": 13, "Cr 3d": 4, "the rest": 6}, "shares_of_the_highest_filled_state_percent": {"S 3p": 77, "F 2p": 10, "Zn 3d": 3, "Cr 3d": 2, "the rest": 8}, "shares_of_the_lowest_empty_state_percent": {"S 3p": 76, "F 2p": 13, "Cr 3d": 4, "the rest": 7}}, "structure": {"cell": {"a": 6.148, "b": 6.894, "c": 7.156, "alpha": 62.41, "beta": 79.26, "gamma": 95.75}, "sites": [["Zn", "1a", 0, 0, 0], ["Zn", "1a", 0.4246, 0.3697, 0.3742], ["Cr", "1a", 0.9195, 0.4895, -0.0137], ["Cr", "1a", 0.9191, 0.4747, 0.4943], ["S", "1a", 0.2342, 0.0715, 0.3584], ["S", "1a", 0.3343, 0.177, 0.0483], ["F", "1a", 0.2426, 0.5816, 0.3863], ["F", "1a", 0.2197, 0.4447, 0.8927], ["F", "1a", 0.6333, 0.5423, 0.0818], ["F", "1a", 0.5989, 0.3447, 0.5787], ["F", "1a", 0.8579, 0.7472, 0.2931], ["F", "1a", 0.8826, 0.5793, 0.7012], ["F", "1a", 0.8085, 0.1845, 0.0739], ["F", "1a", 1.063, 0.7872, -0.1019], ["F", "1a", 0.9484, 0.3821, 0.2781], ["F", "1a", 0.9916, 0.2019, 0.692]], "relaxed_in": "r²SCAN+U (U = 1 eV on Cr)", "starting_structure": "a calculated one from the Alexandria database"}, "ground_state": {"method": "r²SCAN+U", "program": "our DFT code", "energy_above_hull_meV_per_atom": 175, "magnetic_order": "ferrimagnetic"}, "notes_on_the_results": {"notes": ["The remaining notes are on the crystal's structure and ground state.", "The crystal's relaxation moved far from the starting structure.", "Its opposed Cr moments are equal, as in an antiferromagnet, and it counts as ferrimagnetic only because no symmetry relates their sites."]}, "run_times": {"this_property": ["Our DFT code, r²SCAN+U single point with density of states (16 atoms, 100 k-points, 900-point k-mesh for the density of states, spin-polarised): 2.9 min on 16 vCPUs (AMD EPYC)."]}}